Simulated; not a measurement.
{"formula": "Li2CeP2", "space_group": "P-3m1", "property": "electric field gradients and quadrupole couplings", "method": {"name": "r²SCAN", "program": "dft", "known_error": "In our tests on 74 crystals, 83 quadrupole couplings of various elements lay typically 10% from the measured ones, and within 25% four times in five, though small ones can be far off."}, "notes": ["The gradients are for atoms at rest. Vzz is the tensor's principal value of largest size. A coupling is the size of eQVzz/h, for the isotope's tabulated quadrupole moment Q (Stone, IAEA, INDC(NDS)-0833, 2021).", "Spin–orbit coupling is left out, which can move the gradients at and beside Ce. In our tests it moved some heavy elements' by next to nothing, and Bi's in Bi₂Se₃ by over half.", "The remaining notes are on the crystal's structure and ground state.", "r²SCAN leaves the 4f electron of trivalent Ce at the Fermi level, which can make an insulator a metal. A partly filled 4f shell has several states in r²SCAN, and a calculation can end in one that is up to 0.1 eV per atom above the lowest."], "caution": "The crystal's structure or ground state is in some doubt; see the notes after the results.", "values": {"sites": {"Li": {"Vzz_1e21_V_per_m2": -0.005, "asymmetry": 0.0, "Vzz_axis": "along c (towards a neighbouring P)", "isotope": "7Li", "quadrupole_coupling_size_MHz": 0.0053, "highest_NQR_line_MHz": 0.0026}, "Ce": {"Vzz_1e21_V_per_m2": 6.21, "asymmetry": 0.0}, "P": {"Vzz_1e21_V_per_m2": 0.91, "asymmetry": 0.0}}}, "structure": {"cell": {"a": 4.152, "c": 6.656}, "sites": [["Li", "2d", "1/3", "2/3", 0.3787], ["Ce", "1a", 0, 0, 0], ["P", "2d", "1/3", "2/3", 0.7687]], "relaxed_in": "r²SCAN", "starting_structure": "a calculated one from the Materials Project"}, "ground_state": {"method": "r²SCAN", "program": "dft", "energy_above_hull_meV_per_atom": 10, "magnetic_order": "none"}, "notes_on_the_results": {"notes": ["The remaining notes are on the crystal's structure and ground state.", "At its size, the gap in r²SCAN is typically 20 to 40% too narrow, by our tests, and can be under half the real one.", "Its Ce comes out tetravalent, with no moment, which is doubtful in a compound without N, O, F or Cl: in our tests Ce was trivalent in all 30 such compounds that had a gap and a measured structure, though most of their formulas ask for that. So the real crystal, if it exists, may have moments on Ce, and then a narrower gap or none, whatever the method's usual error."]}, "run_times": {"this_property": ["r²SCAN single point with electric field gradients (5 atoms, 450 k-points): 11 s on 4 vCPUs (AMD EPYC)."]}}